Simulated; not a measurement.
{"formula": "TlPbNpBr6", "space_group": "P-31c", "property": "magnetic ordering temperature, exchange couplings and magnons", "method": {"name": "r²SCAN+U (U = 1 eV on Np) fit to collinear orders' energies, with a classical Monte Carlo", "program": "The DFT code and UppASD 6.0.2", "known_error": "Our tests had too few crystals with such spins to give its error."}, "notes": ["These values belong to the calculated collinear order, which may well not be the real one, and another order would have others.", "The couplings are from the energies of collinear orders, with the relaxed crystal held. 9 runs were made, in cells of up to 36 atoms. The k-meshes have 9 to 18 points.", "The remaining notes are on the crystal's structure and ground state.", "The ground state's moments on neptunium are the spins alone, without the orbital moments that spin–orbit coupling brings. The real moments on neptunium, and their order, may be quite different, or they may vanish.", "With spin–orbit coupling a gap in r²SCAN+U is usually too narrow, so it needn't be nearer the real one than the gap without.", "r²SCAN+U can choose the wrong magnetic order, or give one to a crystal that really has none."], "caution": "Some of these results are doubtful; see the notes after them.", "values": {"curie_temperature_K": null}, "structure": {"cell": {"a": 7.762, "c": 13.777}, "sites": [["Tl", "2b", 0, 0, 0], ["Pb", "2c", "1/3", "2/3", 0.25], ["Np", "2d", "2/3", "1/3", 0.25], ["Br", "12i", 0.0111, 0.3673, 0.631]], "relaxed_in": "r²SCAN+U (U = 1 eV on Np)", "starting_structure": "a calculated one from the Alexandria database"}, "ground_state": {"method": "r²SCAN+U", "program": "dft", "energy_above_hull_meV_per_atom": 38, "magnetic_order": "ferromagnetic", "kind_of_order_is_decided_in_this_method": false}, "notes_on_the_results": {"notes": ["The fit is too poor for any of the figures below to be given as a value. Such a misfit comes from couplings of more than two spins, from orbitals that are filled differently in different orders, or from longer couplings than could be fitted.", "They are fitted to E = −Σ J e·e over pairs of unit vectors, so a positive J favours parallel spins. There are 2 couplings, out to 8.2 Å, which take in those of longer bonds. Of the couplings, 1 is too small to tell from none, and taken as none. The fit misses the energies by 0.01 meV per spin, where those energies span 0.04 meV per spin. The spins are Np 4.0 μB, by the orders' net moments. Spin–orbit coupling is left out, and the functional describes the f moments of Np badly, so what follows may be far from the truth.", "No coupling reaches 0.01 meV, so its spins are as good as free, and there are no values.", "The remaining notes are on the crystal's structure and ground state.", "The magnetic order is undecided, since the lowest states are too close to rank with confidence. The spins lie 7.8 Å or more apart and hardly couple, so they would be paramagnetic at all but the lowest temperatures."]}, "run_times": {"this_property": ["r²SCAN+U single point, 2 runs (18 atoms, 18 k-points, spin-polarised): 1.8 to 2.1 min each on 4 vCPUs (Intel Xeon).", "r²SCAN+U single point, 7 runs (36 atoms, spin-polarised): from 38 s (9 k-points) to 1.9 min (12 k-points) on 16 vCPUs, summing to 8.6 min.", "Together these used 2.5 vCPU-hours."]}}